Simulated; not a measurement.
{"formula": "LaP5O14", "space_group": "P1", "property": "spin–orbit splittings at the band edges", "method": {"name": "r²SCAN with spin–orbit coupling", "program": "dft", "known_error": "In our tests on 11 semiconductors with no atom heavier than tellurium, r²SCAN's split-off energies were typically 5% under the measured ones (in Carrier and Wei, arXiv:cond-mat/0403409), while its gaps are usually too narrow, and its spin splittings have had only one test against measurement (Sakano et al., arXiv:1205.3005)."}, "notes": ["The bands, and so the gap, were made self-consistent with spin–orbit coupling, with no atom moved.", "Coordinates of k are in the reciprocal axes of the conventional cell.", "The remaining notes are on the crystal's structure and ground state.", "The gap in r²SCAN is typically 20 to 30% too narrow, by our tests."], "caution": "The crystal's structure or ground state is in some doubt; see the notes after the results.", "values": {"r²SCAN_gap_without_the_coupling_eV": 5.88, "r²SCAN_gap_with_the_coupling_eV": 5.78, "valence_top_at": "near k = (0, 0.46, −0.46)", "conduction_bottom_at": "near k = (0.33, 0.17, 0.5)", "valence_spin_splitting_meV": 0, "valence_spin_splitting_coefficient_α_eV_Å": "under 0.05", "conduction_spin_splitting_meV": 6}, "structure": {"cell": {"a": 7.273, "b": 9.006, "c": 9.314, "alpha": 82.16, "beta": 77.07, "gamma": 69.63}, "sites": [["La", "1a", -0.0006, -0.0012, 0.0032], ["La", "1a", 0.4723, 0.5022, 0.4674], ["P", "1a", 0.2671, 0.3987, 0.1572], ["P", "1a", 0.3251, 0.9539, 0.4351], ["P", "1a", 0.3686, 0.116, 0.6731], ["P", "1a", 0.3803, 0.5842, 0.8821], ["P", "1a", 0.4333, 0.0564, 0.1291], ["P", "1a", 0.7927, 0.9345, 0.6808], ["P", "1a", 0.8065, 0.465, 0.9105], ["P", "1a", 0.8524, 0.62, 0.1478], ["P", "1a", 0.8882, 0.6028, 0.6033], ["P", "1a", 0.9028, 0.1114, 0.4081], ["O", "1a", 0.044, 0.4959, 0.2101], ["O", "1a", 0.0946, 0.591, 0.5319], ["O", "1a", 0.1162, 0.089, 0.4485], ["O", "1a", 0.2058, 0.1161, 0.8001], ["O", "1a", 0.233, 0.7388, 0.9249], ["O", "1a", 0.2576, 0.2286, 0.1542], ["O", "1a", 0.3178, 0.7944, 0.4307], ["O", "1a", 0.3265, 0.4422, 0.9888], ["O", "1a", 0.3345, 0.9564, 0.0849], ["O", "1a", 0.3697, 0.2596, 0.5762], ["O", "1a", 0.3967, 0.4127, 0.2508], ["O", "1a", 0.4059, 0.9696, 0.5717], ["O", "1a", 0.4218, 0.5318, 0.7313], ["O", "1a", 0.4639, 0.0088, 0.3003], ["O", "1a", 0.5744, 0.0423, 0.7364], ["O", "1a", 0.5834, 0.577, 0.9287], ["O", "1a", 0.6193, 0.0802, 0.0451], ["O", "1a", 0.6746, 0.5822, 0.2305], ["O", "1a", 0.7416, 0.5964, 0.5198], ["O", "1a", 0.7697, 0.2657, 0.464], ["O", "1a", 0.7834, 0.7627, 0.6974], ["O", "1a", 0.8374, 0.3024, 0.9738], ["O", "1a", 0.8425, 0.9677, 0.5087], ["O", "1a", 0.869, 0.7801, 0.135], ["O", "1a", 0.9027, 0.5634, 0.9793], ["O", "1a", 0.899, 0.4717, 0.7426], ["O", "1a", 0.9275, 0.0744, 0.2543], ["O", "1a", 0.9306, 0.9583, 0.7613]], "relaxed_in": "r²SCAN", "starting_structure": "a guess, made by putting other elements into another crystal's structure, and relaxing or resizing it with learned potentials"}, "ground_state": {"method": "r²SCAN", "program": "dft", "energy_above_hull_meV_per_atom": 7, "magnetic_order": "none"}, "notes_on_the_results": {"notes": ["Without the coupling, the conduction edge at the zone-boundary point k = (0.5, 0, 0.5) has three levels within 29 meV. With it, the second pair of levels there lies 44 meV higher than the first, and the third 68 meV higher. The closest fit to one threefold level has a split-off energy of 52 meV. That doesn't count as a value, since they may be unrelated f levels of La.", "Without the coupling, the valence edge isn't a threefold level that lies clear of the other bands, so it gets no split-off energy.", "Spins at the valence edge: the band's two branches lie within 1 meV of each other. Near the zone-boundary point k = (0, 0.5, 0.5) they have no splitting that is linear in k, or one with a coefficient under 0.05 eV Å. The fit gives about 0.009, which is too small to be resolved here.", "Spins at the conduction edge: the band's two branches lie 5.6 meV apart. The edge is a valley away from the k-points at which time reversal makes them meet, so it has no linear coefficient.", "The remaining notes are on the crystal's structure and ground state.", "The crystal lies 7 meV per atom above another structure of this formula, one from the Materials Project in space group P2_1/c."]}, "run_times": {"this_property": ["r²SCAN+SOC single point with band energies (40 atoms, 24 k-points, with a search for the band edges over many further k-points): 3.4 min on 16 vCPUs (AMD EPYC)."]}}